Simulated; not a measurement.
{"formula": "Ba2AlNbO6", "space_group": "Fm-3m", "property": "relaxed structure and formation energy", "method": {"name": "r²SCAN", "program": "dft", "known_error": "On oxides and halides in our tests, it missed measured formation enthalpies by 0.07 eV per atom and volumes by 1% on average. Its competing phases and elements may have used one too. Put on one zero, their energies agreed within 0.13 meV per atom in nine of ten, but about one magnetic run in fifty ended in another state."}, "notes": ["A learned potential took the relaxation's first steps, and DFT finished it. No distortion of lower symmetry was looked for, except any that an order of spins or orbitals brings, so the crystal may be unstable against one.", "The hull is built from a list of measured and predicted phases of these elements, in the same method. Most of those were relaxed by a learned potential and then loosely by DFT, which in a few left the potential's cell as it was.", "In our tests the cohesive energies of 22 transition metals missed by 0.4 eV per atom on average, and a compound carries its elements' errors in proportion.", "The formation energy is relative to bcc Ba, fcc Al, bcc Nb and O₂ molecules.", "Our list of phases has no other structure of this formula, so none was compared.", "In a wide-gap oxide of Ti, V, Nb, Ta, Mo or W, the gap in r²SCAN is typically 0 to 15% below the measured edge of absorption, by our tests."], "values": {"formation_energy_eV_per_atom": -3.227, "energy_above_hull_meV_per_atom": 10, "cohesive_energy_eV_per_atom": 6.34, "band_gap_eV": 3.48, "gap_is_direct": true, "least_direct_gap_eV": 3.48, "density_g_per_cm3": 6.42, "volume_Å3_per_atom": 12.68, "magnetic_order": "none", "dimensions_of_bonding": 3, "is_polar": false, "nearest_neighbours_Å": {"Al–O": 1.97, "Nb–O": 2.01, "Ba–O": 2.82}, "neighbours": {"Ba": "12 O at 2.82 Å [BaO₁₂ cuboctahedron]", "Al": "6 O at 1.97 Å [AlO₆ octahedron]", "Nb": "6 O at 2.01 Å [NbO₆ octahedron]", "O": "1 Al at 1.97 Å, 1 Nb at 2.01 Å (Al–O–Nb 180°) and 4 Ba at 2.82 Å"}, "shortest_distances_of_other_pairs_Å": {"Ba–Al": 3.45, "Ba–Nb": 3.45, "Ba–Ba": 3.99, "Al–Nb": 3.99}, "lowest_mixture_of_other_formulas": [{"formula": "Ba5Nb4O15", "space_group": "P-3m1", "share_of_atoms": 0.533, "formation_energy_eV_per_atom": -3.21, "structure_is_from": "the Materials Project"}, {"formula": "BaAl2O4", "space_group": "P6_3", "share_of_atoms": 0.311, "formation_energy_eV_per_atom": -3.326, "structure_is_from": "the Materials Project"}, {"formula": "Ba4AlNbO8", "space_group": "P2_1/c", "share_of_atoms": 0.156, "formation_energy_eV_per_atom": -3.147, "structure_is_by_analogy": true}], "energy_above_that_mixture_meV_per_atom": 10}, "structure": {"cell": {"a": 7.976}, "sites": [["Ba", "8c", 0.25, 0.25, 0.25], ["Al", "4a", 0, 0, 0], ["Nb", "4b", 0.5, 0.5, 0.5], ["O", "24e", 0.2476, 0, 0]], "relaxed_in": "r²SCAN", "before_relaxation": {"source": "a calculated one from the Alexandria database", "space_group": "Fm-3m", "cell": {"a": 8.073}, "sites": [["Ba", "8c", 0.25, 0.25, 0.25], ["Al", "4a", 0, 0, 0], ["Nb", "4b", 0.5, 0.5, 0.5], ["O", "24e", 0.2467, 0, 0]]}}, "notes_on_the_results": {"notes": ["Through its 12 O, Ba shares faces with 6 Ba, 4 Al and 4 Nb, and corners with 12 Ba. Through its 6 O, Al shares faces with 8 Ba, and corners with 6 Nb. Through its 6 O, Nb shares faces with 8 Ba, and corners with 6 Al.", "The relaxed crystal is itself among the listed phases, one built by analogy with a form of Sr₂AlNbO₆.", "No moments survive from a start with parallel spins.", "The band gap is direct, at Γ."]}, "run_times": {"relaxation_and_ground_state": ["The learned potential PET-MAD, first guess at the structure, which DFT may not use (10 atoms): 16 s on 4 vCPUs (AMD EPYC).", "r²SCAN single point, 2 runs (10 atoms): 7 s (4×4×4 k-mesh, spin-polarised) and 8 s (7×7×7 k-mesh) on 4 vCPUs (AMD EPYC).", "r²SCAN relaxation (10 atoms, 4×4×4 k-mesh, 4 steps): 9 s on 4 vCPUs (AMD EPYC).", "r²SCAN single point with band energies, 3 runs (10 atoms, 4×4×4 k-mesh): from 5 s (bands at 2 k-points) to 8 s (bands at 33 k-points) on 4 vCPUs (AMD EPYC), summing to 19 s.", "Together these used 3.9 vCPU-minutes."]}}